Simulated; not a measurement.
{"formula": "YSc2ZrS4", "space_group": "P2/m", "property": "electric field gradients and quadrupole couplings", "method": {"name": "r²SCAN", "program": "dft", "known_error": "In our tests on 74 crystals, 83 quadrupole couplings of various elements lay typically 10% from the measured ones, and within 25% four times in five, though small ones can be far off."}, "notes": ["The gradients are for atoms at rest. Vzz is the tensor's principal value of largest size. A coupling is the size of eQVzz/h, for the isotope's tabulated quadrupole moment Q (Stone, IAEA, INDC(NDS)-0833, 2021). A site's number counts its element's sites in the structure's order."], "caution": "Some of these results are doubtful; see the notes after them.", "values": {"sites": {"Y": {"Vzz_1e21_V_per_m2": -0.61, "asymmetry": 0.34}, "Sc1": {"Vzz_1e21_V_per_m2": 0.18, "asymmetry": 0.66, "Vzz_axis": "at 45° to its shortest bond (to S)", "isotope": "45Sc", "quadrupole_coupling_size_MHz": 0.983, "highest_NQR_line_MHz": 0.201}, "Sc2": {"Vzz_1e21_V_per_m2": 0.26, "asymmetry": 0.31, "Vzz_axis": "at 40° to its shortest bond (to S)", "isotope": "45Sc", "quadrupole_coupling_size_MHz": 1.38, "highest_NQR_line_MHz": 0.293}, "Zr": {"Vzz_1e21_V_per_m2": 0.71, "asymmetry": 0.6, "isotope": "91Zr", "quadrupole_coupling_size_MHz": 3.02, "highest_NQR_line_MHz": 0.854}, "S1": {"Vzz_1e21_V_per_m2": -1.58, "asymmetry": 0.08, "isotope": "33S", "quadrupole_coupling_size_MHz": 2.65, "highest_NQR_line_MHz": 1.33}, "S2": {"Vzz_1e21_V_per_m2": 1.51, "asymmetry": 0.03, "isotope": "33S", "quadrupole_coupling_size_MHz": 2.53, "highest_NQR_line_MHz": 1.27}}}, "structure": {"cell": {"a": 6.449, "b": 3.731, "c": 6.528, "beta": 109.27}, "sites": [["Y", "1a", 0, 0, 0], ["Sc", "1f", 0, 0.5, 0.5], ["Sc", "1g", 0.5, 0, 0.5], ["Zr", "1e", 0.5, 0.5, 0], ["S", "2m", 0.252, 0, 0.7403], ["S", "2n", 0.2595, 0.5, 0.2638]], "relaxed_in": "r²SCAN", "starting_structure": "a calculated one from the Alexandria database"}, "ground_state": {"method": "r²SCAN", "program": "dft", "energy_above_hull_meV_per_atom": 94, "magnetic_order": "none"}, "notes_on_the_results": {"notes": ["At Sc1, a coarser mesh of k-points changes the gradient by 16%.", "At Y, Zr, S1 and S2, a coarser mesh of k-points may change the gradient by up to a quarter, or by 0.04 × 10²¹ V/m² where it is small."]}, "run_times": {"this_property": ["r²SCAN single point with electric field gradients, 2 runs (8 atoms): 17 s (1,260 k-points) and 18 s (2,662 k-points) on 16 vCPUs."]}}